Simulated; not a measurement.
{"step": "AlH3(N(CH3)3)* → AlH2(N(CH3)3)* + H*", "covered_by": "Al*, 24 in the cell, or 17.2 a nm²", "face": "Al₃Ta(110)", "about": "Part of a network of reactions for the thermal atomic layer deposition of Al3Ta on itself. The slab was cut from the crystal at rev-vdW-DF2's lattice (a = 3.846, c = 8.550 Å), and is 8.1 Å thick, with its lowest 57% of atoms held and Al outermost. In rev-vdW-DF2 it had the lowest surface energy of 23 endings of 9 low-index faces that aren't polar, each in its smallest cell, at chemical potentials midway between those of the film's equilibria with its two neighbouring solids. In rev-vdW-DF2's tests of this slab with Cl, CO and an adatom, a finer k-mesh than the energies' moved an energy of adsorption by up to 0.01 eV (0.7%), a wider cell (where the site was the same) by 0.01 eV (0.6%), and more held layers by 0.04 eV (2.3%), where the percentages are of those energies' mean size.", "method": "Plane-wave PAW DFT in our DFT code. rev-vdW-DF2 made the structures and vibrations, from starts that learned potentials proposed, and r²SCAN+rVV10, optB88-vdW and RPBE are single points on those structures. optB88-vdW is close kin to rev-vdW-DF2, so their agreement shows little. RPBE has no dispersion, so it binds large fragments too weakly, to the slab and to each other. A star marks what is adsorbed. Energies are electronic, with no zero-point energy unless they say so. PET-MAD ran with D3 dispersion. The slab is Al66Ta18, with its lowest 48 atoms held, in a cell of 1.40 nm² by 30 Å, with a dipole correction. Its k-mesh is 2×2 shifted for structures and 3×3 for energies, which are extrapolated from a Gaussian smearing of 0.2 eV. Each energy had a search for lower electronic states. rev-vdW-DF2's also tested for a magnet, and the other methods have spin only where it found one. In a bond or a structure the slab's atoms are marked (s) and the layer's (l), and z is from the slab's highest atom under the layer alone. Atoms count as bonded within 1.22 times the sum of their covalent radii plus 0.1 Å, and hollows of different stacking aren't told apart. Wavenumbers are with the slab held still, so by the reduced mass the stretch of a bond to one of its atoms is too low, by up to about half where that atom is much the lighter. The layer is held still too, so the stretch of a heavy atom's bond to one of its light atoms can be several times too low. The layer serves as the surface. Its atoms stay near their places in the lowest arrangement found in which all touch the slab, and none of the slab's moves by over about 1.8 Å. Each energy is taken against that layer alone. Whatever the equation names is added to the whole layer. Whether such a layer would form, or last at a process's temperature, isn't tested here. Each reactant and product is at its lowest found, in a cell of its own with the whole layer.", "the_layer_alone_in_rev-vdW-DF2": {"copies_by_their_bonds": {"Al to 1 Al": 12, "Al to 5 Al": 6, "Al to 4 Al and 1 Ta": 6}, "contacts_of_bonding_length_between_copies": {"Al–Al": 72}}, "search": "The learned potential PET-MAD began 18 scans and 40 guesses with the bonds half made, and refined the lowest. DFT tried 3 of its lowest paths, and a lower one may exist. Moves between sites are taken to be faster than the step.", "known_errors": ["Against 15 barriers of small molecules on Ru, Rh, Ir and NiAl, derived from measurements (three are those of functionals that match molecular beams, one of them RPBE), the mean absolute error was 0.41 eV (46% of the mean size) in rev-vdW-DF2, 0.50 (55%) in r²SCAN+rVV10, 0.35 (39%) in optB88-vdW and 0.16 (18%) in RPBE. On average rev-vdW-DF2 put the 7 from the gas 0.56 eV (77%) too low, the 5 splittings on the surface 0.29 eV (31%) too low and the 3 recombinations 0.28 eV (22%) too high. In rev-vdW-DF2, 29 differences between them of over 0.2 eV (0.87 on average) were 58% off, and 86% had the right sign. So rev-vdW-DF2 missed our pass mark (0.2 eV and 25%, with differences under 50% off and 85% right in sign). RPBE met it. Trends between faces are barely tested. No measured case had a halogen, a precursor or a large ligand, or was on Mo or a silicide.", "In all 26 whole reactions that were checked against tabulated enthalpies (of metal halides, carbonyls and RuO₄), all four methods put the way from the gaseous precursor to the film too far uphill, by a mean 1.6 to 1.9 eV a molecule (47% to 57% of the mean size). Their spread doesn't show this error, and how it's shared among the steps is unknown.", "That check is of clean faces. Among spectators only two values were checked, water's binding among O on Ru and CO's barrier to burning among O on Rh (with 0.44 of a layer, against the measured 0.5), and the mean absolute error was 0.18 eV (20% of the mean size) in rev-vdW-DF2, 0.33 (37%) in r²SCAN+rVV10, 0.18 (21%) in optB88-vdW and 0.27 (30%) in RPBE. These are too few for a pass.", "A lower arrangement may exist. A fragment that is no step's reactant has seldom had such a start.", "Of 161 random states and tops on covered faces, a search twice as long from another seed found one lower by over 0.1 eV for 29 (18%), by 1.12 eV at most, and only a higher one for 25. It found one for 1 of the 2 that had none.", "In 14 random cases with no spin in the narrower cells, VASP's r²SCAN+rVV10 gave the saddles' heights over their two ends within 0.008 eV of this program's on average (1.0% of their mean size), and 0.04 eV at worst."], "outcome": "The top is a saddle that was converged on DFT's forces, with a negative curvature along its mode. DFT relaxations from its two sides gave the structures before and after it. Those could stop at 0.05 eV/Å, so either may be a shelf and no true minimum.", "top_above_the_reactants_eV": {"covered": {"rev-vdW-DF2": 0.31, "r²SCAN+rVV10": 0.32, "optB88-vdW": 0.31, "RPBE": 0.37, "range": "0.06 eV, 18% of their mean size (0.01 eV without RPBE)"}, "clean": {"rev-vdW-DF2": 0.12, "r²SCAN+rVV10": 0.12, "optB88-vdW": 0.13, "RPBE": 0.14}}, "top_above_the_free_molecule_eV": {"covered": {"rev-vdW-DF2": -0.48, "r²SCAN+rVV10": -0.71, "optB88-vdW": -0.43, "RPBE": 0.36, "range": "1.07 eV, 216% of their mean size (0.28 eV without RPBE)", "signs": "differ, but only by RPBE's"}, "clean": {"rev-vdW-DF2": -1.48, "r²SCAN+rVV10": -1.71, "optB88-vdW": -1.4, "RPBE": -0.62}}, "rise_of_the_top_from_the_clean_face_eV": {"rev-vdW-DF2": 1.0, "r²SCAN+rVV10": 1.0, "optB88-vdW": 0.97, "RPBE": 0.98, "range": "0.03 eV, 3% of their mean size (0.03 eV without RPBE)", "signs": "agree"}, "rates": {"about": "By transition-state theory, at kT/h over the highest in free energy of the top and the two sides, with no tunnelling, diffusion or count of equivalent paths. Where two fragments meet, a constant is per site, and is to be multiplied by both coverages. The adsorbate's atoms vibrate harmonically on a rigid slab, with imaginary modes and those under 50 cm⁻¹ raised to that, which understates the entropy of what is loosely bound. They leave out the layer's own vibrations and the entropy of its arrangements. The products apart have no energy here, so no rise to them is counted.", "°C": [200, 300, 400], "forward": {"rev-vdW-DF2_zero_point_change_to_the_top_eV": -0.05, "rev-vdW-DF2_prefactor_over_the_top_at_300_°C_per_s": "9.7e+12", "log10_rate_constant_per_s": {"rev-vdW-DF2": [10.2, 10.7, 11.1], "r²SCAN+rVV10": [10.1, 10.7, 11.1], "optB88-vdW": [10.2, 10.7, 11.1], "RPBE": [9.5, 10.2, 10.7], "range": [0.7, 0.5, 0.4], "range_without_RPBE": [0.1, 0.0, 0.0]}}, "from_the_gas": {"about": "Of an ideal gas that is trapped at every collision, and then either leaves or takes this step, on 15 sites a nm².", "collisions_per_site_and_s_at_10_Pa": [8600.0, 7800.0, 7200.0], "log10_chance_per_collision": {"rev-vdW-DF2": [-0.2, -0.6, -1.0], "r²SCAN+rVV10": [0.0, 0.0, -0.1], "optB88-vdW": [-0.4, -0.9, -1.3], "RPBE": [-8.6, -7.8, -7.2], "range": [8.6, 7.8, 7.1], "range_without_RPBE": [0.4, 0.9, 1.2]}}}, "in_rev-vdW-DF2": {"apart": {"AlH3(N(CH3)3)*": "Al to 5 Al; H to 1 Al (×3)", "H*": "H to 2 Al"}, "along_the_path": {"before": {"eV_against_the_top_on_the_structures_mesh": -0.33, "parting_Al1–H16_Å": 1.79, "bonded": "Al to 5 Al; H to 1 Al (×3)"}, "top": {"eV_against_the_top_on_the_structures_mesh": 0.0, "parting_Al1–H16_Å": 2.48, "bonded": "Al to 4 Al; H to 1 Al (×3)"}, "after": {"eV_against_the_top_on_the_structures_mesh": -0.04, "parting_Al1–H16_Å": 2.96, "bonded": "Al to 4 Al; H to 1 Al (×2); H to 2 Al"}}, "at_the_top": {"bonds_to_the_slab_Å": {"Al1–Al(l)": [2.69, 2.69, 2.76, 2.86], "H15–Al(l)": [1.8], "H16–Al(l)": [1.66], "H17–Al(l)": [1.82]}, "own_bonds_Å": {"Al1–N6": 2.07, "C2–N6": 1.49, "N6–C7": 1.49, "N6–C11": 1.48, "Al1–H15": 1.72, "Al1–H17": 1.72}, "bader_charge_e": -1.24, "bader_charges_e": {"Al1": 1.31, "C2": 0.28, "N6": -1.13, "C7": 0.27, "C11": 0.29}, "work_function_eV": {"the_layer_alone": 4.35, "with_it": 3.02}, "wavenumbers_cm-1": "264i 43 64 65 108 153 170 238 244 260 294 302 328 381 410 412 499 581 730 796 965 979 983 1033 1080 1081 1137 1213 1223 1224 1274 1348 1386 1391 1422 1428 1429 1432 1448 1453 1460 1569 2920 2928 2932 2999 3001 3015 3029 3043 3047", "structure_Å": "Al1 0.00 0.00 4.14; C2 0.79 1.37 6.57; H3 1.32 2.03 5.87; H4 -0.25 1.70 6.65; H5 1.28 1.41 7.55; N6 0.83 -0.02 6.04; C7 2.24 -0.48 5.98; H8 2.28 -1.50 5.59; H9 2.68 -0.45 6.99; H10 2.81 0.18 5.31; C11 0.05 -0.92 6.93; H12 -1.00 -0.58 6.96; H13 0.48 -0.90 7.95; H14 0.08 -1.94 6.53; H15 -1.14 -1.27 4.41; H16 0.65 -2.38 3.87; H17 -1.23 1.16 4.48; Al(l) 0.14 -0.34 1.41; Al(l) 1.58 1.68 2.74; Al(l) -1.25 -2.26 2.91; Al(l) -1.38 1.89 2.81; Al(l) 1.75 -2.56 2.64"}}, "notes": ["On the clean face, the saddle's mode hardly changes the reacting Al–H distance, so it's mainly another motion, such as a turn, a slide or an approach to the slab.", "Where a top lies below the reactants or the products, the barrier is only the rise to the higher of those."], "run_times": ["a search for a fragment's layers with the learned potential PET-MAD (114 atoms): 2,377 s on 16 vCPUs (AMD EPYC).", "anneals by molecular dynamics, and relaxations with a learned potential, and not DFT (108 atoms): 143 s on one shared H100.", "relaxations with a learned potential, and not DFT (108 atoms): 1 s on one shared H100.", "rev-vdW-DF2 relaxation of a slab in our DFT code, 2 runs (108 atoms): 69 to 82 s each on 16 vCPUs (AMD EPYC, Intel Xeon).", "rev-vdW-DF2 single point on a slab in our DFT code, with a search for lower electronic states, 4 runs (108 to 125 atoms): 59 to 404 s each on 16 vCPUs (AMD EPYC, Intel Xeon).", "a search for a fragment's poses with the learned potential PET-MAD (125 atoms): 1,219 s on 16 vCPUs (AMD EPYC).", "a search for a step's saddles with the learned potential PET-MAD (125 atoms): 2,459 s on 16 vCPUs (Intel Xeon).", "rev-vdW-DF2 search for a saddle and its ends in our DFT code, with the learned potential PET-MAD choosing the steps (125 atoms): 1,411 s on 16 vCPUs (AMD EPYC).", "r²SCAN+rVV10 single point on a slab in our DFT code, with a search for lower electronic states, 2 runs (108 to 125 atoms): 326 to 368 s each on 16 vCPUs (Intel Xeon).", "optB88-vdW single point on a slab in our DFT code, with a search for lower electronic states, 2 runs (108 to 125 atoms): 53 to 196 s each on 16 vCPUs (AMD EPYC, Intel Xeon).", "RPBE single point on a slab in our DFT code, with a search for lower electronic states, 2 runs (108 to 125 atoms): 61 to 202 s each on 16 vCPUs (Intel Xeon).", "rev-vdW-DF2 force constants of an adsorbate by finite differences in our DFT code, 3 runs (125 atoms): 627 to 2,133 s each on 16 vCPUs (AMD EPYC, Intel Xeon)."]}